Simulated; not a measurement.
{"formula": "AmOBr3", "space_group": "C2/m", "property": "magnetic ground state among collinear orders", "method": {"name": "r²SCAN+rVV10", "program": "dft", "known_error": "On compounds of Ce, Yb and the actinides in our tests, it told rightly whether a magnet has a net moment or is an antiferromagnet in 29 of 41, and gave moments to 30 of 43 that have no magnetic order."}, "notes": ["The moments are spins alone, and a site's is that within a sphere whose radius is about 0.4 of its atom's shortest bond.", "A label such as Br1 counts that element's sites, in the structure's order.", "The values with spin–orbit coupling rest on a further run, with no atom moved and the spins started along c. All the others leave it out.", "The polarisation is averaged over about 0.1 eV.", "Nearly all the compounds of Am from which the hull is built are copies of like elements' compounds, so a missing competing phase is likelier than usual.", "A partly filled 5f shell has several states in r²SCAN, and a calculation can end in one that is up to 0.1 eV per atom above the lowest, with another gap and another ranking of the magnetic orders. In our tests against measurement, r²SCAN bound trivalent americium too weakly, by about 0.8 eV for each Am atom, and tetravalent by 0.4. So it can make americium divalent where it really isn't.", "The moments on americium are the spins alone, without the orbital moment, which opposes the spin and is usually as large or larger. The real moments on americium, and their order, may be quite different, or they may vanish.", "r²SCAN+rVV10 can give a metal moments that are too large, or that the real one lacks, and can choose the wrong order."], "caution": "Some of these results are doubtful; see the notes after them.", "values": {"magnetic_order": "ferromagnetic", "kind_of_order_is_decided_in_this_method": true, "net_moment_μB_per_formula_unit": 4.0, "magnetisation_T": 0.34, "site_moments_μB": {"Am": 4.62, "O": -0.27, "Br1": -0.31, "Br2": -0.33, "Br3": -0.21}, "spin_polarisation_at_fermi_level_percent": 100, "whole_band_gap_of_the_insulating_spin_eV": 2.82, "with_spin_orbit": {"sizes_of_spin_moments_μB": {"Am": 4.35, "O": 0.23, "Br": {"from": 0.17, "to": 0.28}}, "net_spin_moment_μB_per_formula_unit": 3.91}, "without_it_on_the_same_k_points": {"sizes_of_spin_moments_μB": {"Am": 4.62, "O": 0.27, "Br": {"from": 0.21, "to": 0.33}}, "net_spin_moment_μB_per_formula_unit": 4.0}, "list_of_orders": [{"order": "parallel spins", "energy_meV_per_magnetic_atom": 0}, {"order": "spins opposed in none of the Am–Am pairs at 3.75 Å, none at 3.94 Å, all at 6.62 Å and all at 6.95 Å", "energy_meV_per_magnetic_atom": 6.4}, {"order": "spins opposed in none of the Am–Am pairs at 3.75 Å, none at 3.94 Å, none at 6.62 Å and all at 6.95 Å", "energy_meV_per_magnetic_atom": 16.5}, {"order": "spins opposed in none of the Am–Am pairs at 3.75 Å, none at 3.94 Å, all at 6.62 Å and none at 6.95 Å", "energy_meV_per_magnetic_atom": 22}, {"order": "spins opposed in all of the Am–Am pairs at 3.75 Å, none at 3.94 Å, none at 6.62 Å and none at 6.95 Å", "energy_meV_per_magnetic_atom": 122}]}, "structure": {"cell": {"a": 16.517, "b": 3.942, "c": 9.522, "beta": 118.47}, "sites": [["Am", "4i", 0.2095, 0, 0.3108], ["O", "4i", 0.2687, 0, 0.5839], ["Br", "4i", 0.0365, 0, 0.2679], ["Br", "4i", 0.3826, 0, 0.3525], ["Br", "4i", 0.3421, 0, 0.944]], "relaxed_in": "r²SCAN+rVV10", "starting_structure": "a guess, made by putting other elements into another crystal's structure, with its cell estimated from like compounds, by learned potentials and a fit to DFT's volumes"}, "ground_state": {"method": "r²SCAN+rVV10", "program": "dft", "energy_above_hull_meV_per_atom": 238}, "notes_on_the_results": {"notes": ["By their coarse meshes of k-points, the list's energies can be several meV off.", "The crystal's relaxation moved far from the starting structure.", "This is the lowest state found from ten collinear starts. The list's distances and energies, per Am, are from rougher runs with fewer k-points, on the structure relaxed from parallel spins. With the two compared states relaxed and with the full k-points, the best other state lies 4.7 meV per Am higher. The list leaves out further states, from +134 up.", "It is a half-metal, with its gap in the minority spin. r²SCAN puts the filled 5f levels of americium too high and the empty ones too low, which can close a gap, and then makes its magnetic order and spin polarisation unreliable. Such salts are usually insulators, so the real crystal may well have a gap."]}}